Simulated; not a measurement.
{"formula": "MgAs4", "space_group": "P4_12_12", "property": "Bader charges", "method": {"name": "r²SCAN, with Bader's analysis of the density", "program": "our DFT code", "known_error": "In our tests on over 100 crystals, our DFT code's and VASP's mean charges of an element differed by 0.01 e in the median, and by about 0.3 e at most, in perchlorates, where our DFT code's match a calculation with all the electrons."}, "notes": ["Sites are numbered by element in the order of the structure's list, and are given only where an element's atoms differ by 0.05 e or more.", "A Bader charge is not an oxidation state: in a salt it's usually smaller, and in an alloy it also counts how the atoms share the space.", "Our own script averages the atoms' charges, and gives any maximum of the density on a bond between two like atoms of a non-metal or metalloid to those atoms.", "The remaining notes are on the crystal's structure and ground state.", "The gap in r²SCAN is typically 20 to 30% too narrow, by our tests."], "values": {"mean_charges_e": {"Mg": 1.62, "As": -0.4}, "charges_of_unlike_sites_e": {"As1": -0.66, "As2": -0.15}, "mean_basin_volumes_Å3": {"Mg": 6.7, "As": 27.7}}, "structure": {"cell": {"a": 5.435, "c": 15.895}, "sites": [["Mg", "4a", 0.1974, 0.1974, 0], ["As", "8b", 0.0205, 0.9007, 0.1251], ["As", "8b", 0.0692, 0.676, 0.7975]], "relaxed_in": "r²SCAN", "starting_structure": "a measured one from the Crystallography Open Database"}, "ground_state": {"method": "r²SCAN", "program": "our DFT code", "energy_above_hull_meV_per_atom": 0, "magnetic_order": "none"}, "run_times": {"this_property": ["Our DFT code, r²SCAN single point with Bader charges (20 atoms, 100 k-points): 1.7 min on 4 vCPUs (AMD EPYC)."]}}